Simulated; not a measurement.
{"formula": "Ca2ZnAs2", "space_group": "Ibam", "property": "refractive index and optical absorption", "method": {"name": "r²SCAN by independent particles, moved to HSE06's gap, without excitons, local fields, phonons or spin–orbit coupling", "program": "dft", "known_error": "In our tests on 54 crystals with direct gaps over 1.2 eV, it missed the refractive index measured below the gap by 3% on average, while Abbe numbers were about a quarter too high, and absorption near the edge was often only half the measured."}, "caution": "Some of these results are doubtful; see the notes after them.", "structure": {"cell": {"a": 6.377, "b": 12.195, "c": 6.087}, "sites": [["Ca", "8j", 0.1915, 0.3609, 0], ["Zn", "4a", 0, 0, 0.25], ["As", "8j", 0.2233, 0.1176, 0]], "relaxed_in": "r²SCAN", "starting_structure": "a guess, made by putting other elements into another crystal's structure, and relaxing or resizing it with learned potentials"}, "values": {"refractive_index_at_long_wavelengths": 3.01, "electronic_permittivity": 9.07, "refractive_index_at_589_nm": 3.57, "refractive_index_at_589_nm_by_polarisation": {"along a": 3.5, "along b": 3.54, "along c": 3.67}, "birefringence_at_long_wavelengths": 0.102, "birefringence_at_589_nm": 0.179, "abbe_number": null, "onset_of_direct_absorption_at_1_per_μm_eV": 1.77, "onset_above_band_gap_eV": 0.84, "onset_of_direct_absorption_at_10_per_μm_eV": 2.51, "direct_absorption_at_589_nm_per_μm": 2.2, "efficiency_of_an_ideal_solar_cell_0.5_μm_thick_by_direct_absorption_percent": 12.3}, "ground_state": {"method": "r²SCAN", "program": "dft", "energy_above_hull_meV_per_atom": 37, "magnetic_order": "none"}, "notes_on_the_results": {"notes": ["Every transition is moved up by 0.32 eV, which makes the least direct gap 1.34 eV, as in HSE06. The band gap in HSE06 is 0.92 eV, and without phonons nothing is absorbed between the two.", "The transition across r²SCAN's least direct gap, at Γ, is forbidden or nearly so: its Kane energy 2|p|²/m is under 0.01 eV. The first transition at that point whose mean Kane energy is 1 eV or more lies 1.17 eV higher.", "Direct absorption that is under 1 per μm, but can still matter in a thick piece, begins at the least direct gap of 1.34 eV.", "Some polarisation reaches 1 per μm at 1.66 eV, and at 2.06 eV all of them do, a spread of 0.40 eV. By axis, it is first reached at 2.06 eV along a, 1.72 eV along b and 1.66 eV along c.", "Up to 8 eV, the mean ε₂, smoothed by 0.1 eV, has a peak of 16 at 4.1 eV.", "Light of 589 nm lies above the direct gap, so the index there is the real part of a complex one, which we haven't tested and which can change fast with the wavelength. The mean index rises by 0.6577 from 656 to 486 nm, for an Abbe number of 3.9, which doesn't count, since the crystal absorbs at or near those wavelengths.", "Sunlight (AM1.5G) offers 52.0 mA/cm² above the band gap of 0.92 eV, of which a film 500 nm thick on a mirror, with no reflection at its front, absorbs 21.8 by direct transitions. With only the radiative loss of a perfect absorber with that gap, a film's efficiency would be 12.3%. With so indirect a gap a real film also absorbs with a phonon's help, as silicon does, and could be far more efficient.", "Spin–orbit coupling, which is left out, narrows the band gap by 0.07 eV, and may move the onsets by as much.", "The onsets share the error of HSE06's gap. In our tests on 27 semiconductors to which it gave under 1 eV, HSE06 missed the measured gap by 0.2 eV on average.", "The remaining notes are on the crystal's structure and ground state.", "The crystal lies 37 meV per atom above another structure of this formula, one built by analogy with a form of Ca₂CdAs₂, in space group Cmc2_1.", "At its size, the gap in r²SCAN is typically 20 to 40% too narrow, by our tests, and can be under half the real one."]}, "run_times": {"this_property": ["HSE06 single point with band energies (10 atoms, 75 k-points, bands at 1 k-point): 18 s on 16 vCPUs (AMD EPYC).", "r²SCAN single point with independent-particle optics (10 atoms, 128 k-points, 127 bands, k·p interpolation between the k-points): 74 s on 4 vCPUs (AMD EPYC).", "r²SCAN single point with independent-particle optics (10 atoms, 128 k-points, 1 k-point for the optics, 36 empty bands): 20 s on 4 vCPUs (AMD EPYC).", "Together these used 11 vCPU-minutes."]}}